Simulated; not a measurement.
{"formula": "PrRhIn5", "space_group": "P4/mmm", "property": "Bader charges", "method": {"name": "r²SCAN, with Bader's analysis of the density", "program": "our DFT code", "known_error": "In our tests on ten compounds of lanthanides with 4f in the core, our DFT code's charge on the lanthanide was 0.03 to 0.08 e higher than VASP's, and no other element's differed by more."}, "notes": ["Sites are numbered by element in the order of the structure's list, and are given only where an element's atoms differ by 0.05 e or more.", "A Bader charge is not an oxidation state: in a salt it's usually smaller, and in an alloy it also counts how the atoms share the space.", "Our own script averages the atoms' charges, and gives any maximum of the density on a bond between two like atoms of a non-metal or metalloid to those atoms.", "Electrons between the atoms, as in an electride, count as an atom's unless the density has a maximum there.", "The remaining notes are on the crystal's structure and ground state.", "Pr is calculated as trivalent, with its 4f electrons held in the core, so their moment and levels are left out. Its PAW file is pslibrary's, regenerated with an added f projector that was set by agreement with VASP."], "structure": {"cell": {"a": 4.671, "c": 7.599}, "sites": [["Pr", "1a", 0, 0, 0], ["Rh", "1b", 0, 0, 0.5], ["In", "1c", 0.5, 0.5, 0], ["In", "4i", 0, 0.5, 0.3068]], "relaxed_in": "r²SCAN", "starting_structure": "a calculated one from the Materials Project"}, "values": {"mean_charges_e": {"Pr": 1.23, "Rh": -0.99, "In": -0.05}, "charges_of_unlike_sites_e": {"In1": -0.46, "In2": 0.05}, "mean_basin_volumes_Å3": {"Pr": 21.8, "Rh": 21.7, "In": 24.5}}, "ground_state": {"method": "r²SCAN", "program": "our DFT code", "energy_above_hull_meV_per_atom": 0, "magnetic_order_without_4f_moments": "none"}, "run_times": {"this_property": ["Our DFT code, r²SCAN single point with Bader charges (7 atoms, 512 k-points): 25 s on 4 vCPUs (AMD EPYC)."]}}